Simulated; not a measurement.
{"material": "P6₃mc BeO(10-10) on Pm-3m RuAl(100)", "what": "A dielectric film's permittivity, and the inverse capacitance of its ideal interface, calculated in r²SCAN+rVV10", "check_against_measurements": "The interface capacitance from this method failed its check against measurements, so it is only an ideal, abrupt interface's and shouldn't be taken for a real device's. On six measured capacitors it did worse than guessing, being about 60 m²/F too low for two of amorphous Al₂O₃, for which sapphire stood in, and from 7 too low to 9 too high for the others. The permittivities were far better than guessing, but also missed the bars that were set beforehand: the static one through a few crystals with soft modes, and the electronic one narrowly.", "cell": {"method": "Both lattices are from r²SCAN+rVV10 in VASP, and the electrode is strained to fit the film. This is the pair's smallest fit, whose faces needn't be those that would grow. The learned potential PET-MAD, with D3's dispersion, relaxed 32 placings and chose the endings and how the two lie. r²SCAN+rVV10 in our DFT code then relaxed the stack to 0.01 eV/Å, within any symmetry that it nearly had, and with the electrode's last 3 Å held where that potential left it. The DFT runs have no spin. It wasn't searched for unstable modes, and nothing tests whether the two would react.", "film": {"bulk_lattice_lengths_A": [2.689, 2.689, 4.366], "atoms": 120, "thickness_between_outer_atoms_A": 21.6, "plane_at_the_interface_before_relaxing": "3 Be and 3 O"}, "electrode": {"bulk_lattice_lengths_A": [2.979, 2.979, 2.979], "atoms": 32, "thickness_between_outer_atoms_A": 10.4, "plane_at_the_interface_before_relaxing": "4 Ru", "strain_in_the_plane": "+3.6% and −4.3%"}, "shortest_distance_across": "2.20 Å, from the electrode's Ru to the film's O"}, "definitions": "The permittivity is along the film's normal. For a film of thickness t, 1/C per area is t/(ε ε₀) plus this one interface's inverse capacitance, and a capacitor's other interface adds its own. t counts from where the film would begin if all its atoms had the density of its middle, and each Å by which that plane is moved into the film adds 11.29/ε m²/F. A negative value only means that the film acts thinner than t. The added oxide thickness is the same quantity in Å of SiO₂. The electrode's imperfect screening is included. A small part of that, the Fermi level's rise within its bands, was worked out from its levels outside the program. Here t counts from 1.17 Å above the electrode's highest atom. Our DFT code's own output counts t from the input's dielectric_boundary, midway between the two sides, and lacks that small part, so it prints another value.", "with_relaxed_ions": {"method": "r²SCAN+rVV10, on 6×3 k-points with 0.15 eV of Gaussian smearing. A charged sheet over the film draws in 3×10¹² electrons per cm², and the values come from a straight line through the potential's change in the film. The ions relax in its field, at 0 K, with the film free along its normal and in shear but clamped in its plane. Constant forces cancel those that the first relaxation left.", "program": "Our DFT code (PAW, 500 eV)", "known_error": "The permittivity was a median of 4% from measurements at room temperature, on 39 crystals, but four of the five measured above 30 came out 18 to 110% too high. The inverse capacitance failed its check, and in trials on about 40 stacks a thicker film, a tighter relaxation or an electrode's finer k-mesh moved it by up to 0.8 m²/F, but for one that then fell into another structure.", "errors_from_the_lines_bend_and_any_leak_alone": {"permittivity": 0.03, "inverse_capacitance_m2_per_F": 0.08}, "static_permittivity": 6.7, "inverse_interface_capacitance_m2_per_F": -1.2, "added_oxide_thickness_A": -0.4}, "with_frozen_ions": {"method": "r²SCAN+rVV10, on 6×3 k-points with 0.15 eV of Gaussian smearing. A charged sheet over the film draws in 3×10¹² electrons per cm², and the values come from a straight line through the potential's change in the film. The ions are frozen.", "program": "Our DFT code (PAW, 500 eV)", "known_error": "The permittivity was 5% too high on average, against 36 measured crystals. This inverse capacitance wasn't compared with measurements. A k-mesh twice as fine moved it by up to 0.3 m²/F on ten electrodes. VASP repeated it within 0.5 on five of the six stacks that had a value in both codes.", "errors_from_the_lines_bend_and_any_leak_alone": {"permittivity": 0.003, "inverse_capacitance_m2_per_F": 0.05}, "electronic_permittivity": 2.95, "inverse_interface_capacitance_m2_per_F": -0.4, "added_oxide_thickness_A": -0.1}, "bulk_crystal": {"method": "The dielectric response of the film's bulk crystal in r²SCAN+rVV10, along the film's normal, at 0 K and in a fixed cell", "program": "our DFT code", "known_error": "Against measurements, the electronic value was 5% too high on average (41 crystals). The static one was a median of 5% off (43), but up to 60% too high where a mode is soft, and over three times too high in rutile.", "pressure_at_this_lattice_GPa": -0.4, "static_permittivity": 6.71, "electronic_permittivity": 2.95}, "structure": {"about": "As relaxed above. The first 120 atoms are the film's.", "cell_in_the_plane_A": [[0.0, 4.366], [-8.066, 0.0]], "symbols": "Be O Be O Be O Be O Be O Be O Be O Be O Be O Be O Be O Be O Be O Be O Be O Be O Be O Be O Be O Be O Be O Be O Be O Be O Be O Be O Be O Be O Be O Be O Be O Be O Be O Be O Be O Be O Be O Be O Be O Be O Be O Be O Be O Be O Be O Be O Be O Be O Be O Be O Be O Be O Be O Be O Be O Be O Be O Be O Be O Be O Al Ru Al Ru Al Ru Al Ru Al Ru Al Ru Al Ru Al Ru Al Ru Al Ru Al Ru Al Ru Al Ru Al Ru Al Ru Al Ru", "positions_A": "-4.03 4.20 39.77; -4.03 2.72 39.99; -2.69 2.17 39.36; -2.69 0.51 39.29; -2.69 4.33 37.66; -2.69 2.70 37.69; -4.03 2.17 36.94; -4.03 0.51 36.93; -4.03 4.34 35.37; -4.03 2.69 35.37; -2.69 2.16 34.60; -2.69 0.51 34.60; -2.69 4.34 33.05; -2.69 2.69 33.05; -4.03 2.16 32.27; -4.03 0.51 32.27; -4.03 4.34 30.72; -4.03 2.69 30.72; -2.69 2.16 29.94; -2.69 0.51 29.94; -2.69 4.34 28.39; -2.69 2.69 28.39; -4.03 2.16 27.62; -4.03 0.51 27.62; -4.03 4.34 26.07; -4.03 2.69 26.07; -2.69 2.16 25.29; -2.69 0.51 25.29; -2.69 4.34 23.74; -2.69 2.69 23.74; -4.03 2.16 22.96; -4.03 0.51 22.97; -4.03 -0.02 21.41; -4.03 2.69 21.41; -5.38 2.16 20.65; -5.38 0.52 20.64; -2.68 4.33 19.07; -2.68 2.69 19.08; -4.03 2.13 18.40; -4.01 0.56 18.39; -1.34 4.20 39.77; -1.34 2.72 39.99; 0.00 2.17 39.36; 0.00 0.51 39.29; 0.00 4.33 37.66; 0.00 2.70 37.69; -1.34 2.17 36.94; -1.34 0.51 36.93; -1.34 4.34 35.37; -1.34 2.69 35.37; 0.00 2.16 34.60; 0.00 0.51 34.60; 0.00 4.34 33.05; 0.00 2.69 33.05; -1.34 2.16 32.27; -1.34 0.51 32.27; -1.34 4.34 30.72; -1.34 2.69 30.72; 0.00 2.16 29.94; 0.00 0.51 29.94; 0.00 4.34 28.39; 0.00 2.69 28.39; -1.34 2.16 27.62; -1.34 0.51 27.62; -1.34 4.34 26.07; -1.34 2.69 26.07; 0.00 2.16 25.29; 0.00 0.51 25.29; 0.00 4.34 23.74; 0.00 2.69 23.74; -1.34 2.15 22.97; -1.34 0.51 22.97; -1.34 4.34 21.42; -1.34 2.69 21.42; -2.68 2.15 20.65; -2.68 0.50 20.66; -0.01 4.33 19.07; -0.01 2.69 19.08; -1.34 2.07 18.34; -1.34 0.48 18.35; -6.72 4.20 39.77; -6.72 2.72 39.99; -5.38 2.17 39.36; -5.38 0.51 39.29; -5.38 4.33 37.66; -5.38 2.70 37.69; -6.72 2.17 36.94; -6.72 0.51 36.93; -6.72 4.34 35.37; -6.72 2.69 35.37; -5.38 2.16 34.60; -5.38 0.51 34.60; -5.38 4.34 33.05; -5.38 2.69 33.05; -6.72 2.16 32.27; -6.72 0.51 32.27; -6.72 4.34 30.72; -6.72 2.69 30.72; -5.38 2.16 29.94; -5.38 0.51 29.94; -5.38 4.34 28.39; -5.38 2.69 28.39; -6.72 2.16 27.62; -6.72 0.51 27.62; -6.72 4.34 26.07; -6.72 2.69 26.07; -5.38 2.16 25.29; -5.38 0.51 25.29; -5.38 4.34 23.74; -5.38 2.69 23.74; -6.72 2.16 22.96; -6.72 0.51 22.97; -6.72 -0.02 21.41; -6.72 2.69 21.41; -0.01 2.15 20.65; 0.00 0.50 20.66; -5.38 0.01 19.05; -5.38 2.73 19.04; -6.73 2.13 18.40; -6.74 0.56 18.39; -1.34 1.10 6.00; -1.34 3.28 7.29; -1.34 1.10 8.85; -1.34 3.29 10.33; -1.34 1.15 11.79; -1.34 3.36 13.33; -1.34 1.33 14.92; -1.34 3.70 16.36; -5.38 1.10 6.00; -5.38 3.28 7.29; -5.38 1.10 8.85; -5.38 3.28 10.35; -5.38 1.09 11.83; -5.38 3.27 13.33; -5.38 1.09 14.66; -5.38 3.23 16.17; -3.36 3.28 6.00; -3.36 1.09 7.29; -3.36 3.28 8.85; -3.37 1.09 10.34; -3.36 3.25 11.82; -3.32 1.06 13.32; -3.31 3.19 14.81; -3.58 0.93 16.27; -7.39 3.28 6.00; -7.39 1.09 7.29; -7.39 3.28 8.85; -7.39 1.09 10.34; -7.40 3.25 11.82; -7.44 1.06 13.32; -7.44 3.19 14.81; -7.17 0.93 16.27"}, "run_times": ["structure search with the learned potential PET-MAD and D3 (152 atoms): 426 s on 16 vCPUs (AMD EPYC).", "r²SCAN+rVV10 relaxation of the stack in our DFT code (152 atoms): 235 s on 16 vCPUs (AMD EPYC).", "r²SCAN+rVV10 gating of the stack with frozen ions in our DFT code (152 atoms): 308 s on 16 vCPUs (AMD EPYC).", "r²SCAN+rVV10 gating of the stack with relaxed ions in our DFT code (152 atoms): 1,092 s on 16 vCPUs (AMD EPYC).", "r²SCAN+rVV10 dielectric response of the bulk crystal in our DFT code (4 atoms): 13 s on 16 vCPUs (AMD EPYC)."]}